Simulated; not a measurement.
{"reaction": "HfCp2I2 → HfCp2I + I", "what": "Loss of I from bis(cyclopentadienyl)diiodohafnium as a radical, in the gas", "ligands": {"Cp": "cyclopentadienyl"}, "about": "Each species is calculated as one uncharged molecule in vacuum, in its lowest form found, whatever its form in a real solid, liquid or vapour. Molecules are chosen to fill series, and some have never been made.", "series": ["Loss of I from MCp2I2 as a radical, in the gas", "Loss of X from HfCp2X2 as a radical, in the gas", "Loss of I from HfIₙCp₄₋ₙ as a radical, in the gas"], "method": {"program": "The DFT code, in Gaussian basis sets, with all electrons and scalar relativity (X2C).", "structures": "Shapes, conformers and spins were searched with the learned potential OrbMol-v2. The lowest few of each spin were then relaxed in PBE0-D3(BJ), which also gave the harmonic vibrations. That used x2c-TZVPPall on C and H, and the energies' basis on other atoms.", "energies": "Single points on those structures, each with a search for lower electronic states, in x2c-TZVPPall (quadruple zeta from K on) with added diffuse functions, and with no counterpoise correction. Open shells are unrestricted, and so is a singlet where that lowers it. Each species has the spin that is lowest in ωB97M-V, which is the main method. ωB97M(2) is a double hybrid. Its second-order term can fail badly for a partly filled d shell, above all in the first row.", "CCSD(T)": "On restricted Hartree–Fock orbitals, in x2c-TZVPPall, plus MP2's change on going to x2c-QZVPPall with added diffuse functions. Hf to Hg instead have cc-pwCVTZ-PP and cc-pwCVQZ-PP, with core potentials. The valence is correlated, with any shells just under it, and the rest is frozen. It isn't extrapolated to a complete basis.", "thermal_terms": "An ideal gas at 1 bar, of rigid rotors with PBE0-D3(BJ)'s unscaled harmonic vibrations. The entropy of modes under about 100 cm⁻¹ is damped by Grimme's formula. Only one conformer counts, so entropies and free energies of floppy molecules are rough. All the methods share these terms, and the spin–orbit shift.", "charges_and_bond_orders": "Intrinsic charges and spin populations come from the DFT code's own form of intrinsic atomic orbitals, and bond orders are Wiberg–Mayer indices in similar orbitals.", "spin_orbit_coupling": "Its shift is that of self-consistent two-component PBE0, in a triple-zeta basis with spin–orbit core potentials on heavy atoms. A light degenerate radical has its first-order lowering instead, and a free F, Cl or Br atom has its hydride's shift plus that lowering (an atom's from the DFT code's built-in PBE atom)."}, "check_against_measurements": "This reaction counts as unchecked, as the check had too few cases like it. On 30 measured transition metals' bond enthalpies (nearly all to F, Cl or methyl, and none of them to Zr or Hf), ωB97M-V is off by a mean of 18 kJ/mol (4.8%), and passes the marks that were set beforehand.", "check_of_the_search": "Of 139 random reactions that were searched again, with 2.5 times the effort and other random starts, 0 of 263 species and 2 of 32 saddles came out over 4 kJ/mol lower. The largest fall in a barrier was 41 kJ/mol (13%). The reaction enthalpies moved by a mean of 0.1 kJ/mol (0.04%). That leaves out 1 whose repeat hadn't ended.", "products_less_reactants": {"enthalpy_at_298_K_kJ_per_mol": {"ωB97M-V": 293.4, "PBE0-D3(BJ)": 301.2, "r²SCAN-D4": 292.2, "ωB97M(2)": 311.6, "CCSD(T)": 310.2}, "agreement": "The 5 values agree on its sign. They span 19 kJ/mol, or 7% of ωB97M-V's.", "its_parts_kJ_per_mol": {"ωB97M-V electronic energy": 329.4, "spin–orbit shift": -31.5, "PBE0-D3(BJ) zero-point energy": -5.6, "heating to 298 K": 1.1}, "PBE0-D3(BJ)_entropy_at_298_K_J_per_mol_K": 139, "ωB97M-V_Gibbs_energy_at_1_bar_kJ_per_mol": {"298 K": 252, "500 K": 224, "700 K": 195}, "D3(BJ)_dispersion's_part_of_PBE0's_value_kJ_per_mol": 21.3}, "the_broken_bond_in_PBE0-D3(BJ)": {"ligand": "I", "distances_Å": {"Hf–I": 2.798}, "bond_order": 0.92, "relaxed_force_constant_N_per_m": 117, "ligand's_intrinsic_charge_e": -0.34, "ligand's_Bader_charge_e": -0.59, "electronic_energy_to_part_the_unrelaxed_fragments_kJ_per_mol": 379, "their_relaxation_afterwards_kJ_per_mol": {"the rest": -42, "the ligand": 0}}, "ceilings_on_the_rate": {"method": "A rough ceiling, as no path was searched: the equilibrium constant, times the rate at which the two products would rejoin if every collision of hard spheres 5 Å across did so, and at most kT/h. A barrier to rejoining, a change of spin or the need to line up makes the real rate lower, perhaps by powers of ten. It's the forward rate alone, in the high-pressure limit, so a small molecule at a reactor's pressure can be far slower, and a surface far faster. The rates aren't checked against measurements, and an error of 10 kJ/mol changes one 8-fold at 300 °C. The methods share their entropies, whose error can be tenfold too, and isn't in the spread.", "200 °C": {"log10_of_the_rate_per_s": {"ωB97M-V": -15.5, "PBE0-D3(BJ)": -16.4, "r²SCAN-D4": -15.4, "ωB97M(2)": -17.5, "CCSD(T)": -17.4}, "spread_across_methods_in_powers_of_ten": 2.1, "in_ωB97M-V": {"set_by": "the products' parting", "ΔH_kJ_per_mol": 293, "log10_of_the_prefactor_of_exp(−ΔH/RT)_per_s": 16.9}}, "300 °C": {"log10_of_the_rate_per_s": {"ωB97M-V": -9.9, "PBE0-D3(BJ)": -10.6, "r²SCAN-D4": -9.8, "ωB97M(2)": -11.5, "CCSD(T)": -11.4}, "spread_across_methods_in_powers_of_ten": 1.8, "in_ωB97M-V": {"set_by": "the products' parting", "ΔH_kJ_per_mol": 293, "log10_of_the_prefactor_of_exp(−ΔH/RT)_per_s": 16.8}}, "400 °C": {"log10_of_the_rate_per_s": {"ωB97M-V": -5.9, "PBE0-D3(BJ)": -6.5, "r²SCAN-D4": -5.8, "ωB97M(2)": -7.3, "CCSD(T)": -7.2}, "spread_across_methods_in_powers_of_ten": 1.5, "in_ωB97M-V": {"set_by": "the products' parting", "ΔH_kJ_per_mol": 293, "log10_of_the_prefactor_of_exp(−ΔH/RT)_per_s": 16.8}}}, "species": [{"species": "HfCp2I2", "name": "bis(cyclopentadienyl)diiodohafnium", "formula": "C10H10HfI2", "spin": "singlet", "starts_relaxed": {"by the learned potential": 32, "by DFT, until clearly higher": 1}, "in_PBE0-D3(BJ)": {"bonds_to_the_centre": [{"ligand": "Cp", "count": 2, "binds": "by 5 of its 5 possible donor atoms", "distances_Å": {"Hf–C": [2.464, 2.475, 2.495, 2.515, 2.515]}, "sum_of_those_bonds'_orders": 1.35, "ligand's_intrinsic_charge_e": -0.18}, {"ligand": "I", "count": 2, "distances_Å": {"Hf–I": 2.798}, "bond_order": 0.92, "relaxed_force_constant_N_per_m": 117, "ligand's_intrinsic_charge_e": -0.34}], "angles_degrees": {"Cp–Hf–Cp": [129], "Cp–Hf–I": [105, 107], "I–Hf–I": [98]}, "centre's_charge_e": {"intrinsic": 1.04, "Bader": 2.1}, "dipole_moment_D": 5.23, "highest_filled_level_eV": -6.58, "orbital_gap_eV": 4.55, "zero_point_energy_kJ_per_mol": 450.2, "entropy_at_298_K_J_per_mol_K": 504, "strongest_harmonic_infrared_bands_[cm⁻¹,km/mol]": [[159, 22], [838, 283], [844, 63], [855, 18], [1042, 23]], "atoms_Å": "Hf 0.000 0.000 0.000; C -2.372 0.194 -0.750; C -2.112 -1.171 -0.540; C -1.150 -1.586 -1.493; C -0.855 -0.478 -2.316; C -1.588 0.624 -1.847; H -3.034 0.813 -0.167; H -2.563 -1.792 0.218; H -0.744 -2.580 -1.601; H -0.156 -0.470 -3.135; H -1.542 1.630 -2.233; C 1.672 -0.423 1.829; C 0.463 -0.106 2.468; C -0.481 -1.105 2.148; C 0.171 -2.071 1.341; C 1.494 -1.646 1.138; H 2.571 0.172 1.836; H 0.274 0.771 3.064; H -1.503 -1.142 2.491; H -0.272 -2.973 0.949; H 2.239 -2.145 0.540; I 2.311 0.402 -1.525; I -0.438 2.659 0.753"}}, {"species": "HfCp2I", "name": "bis(cyclopentadienyl)iodohafnium", "formula": "C10H10HfI", "spin": "doublet", "⟨S²⟩_in_ωB97M-V": 0.752, "starts_relaxed": {"by the learned potential": 32, "by DFT, until clearly higher": 1}, "in_PBE0-D3(BJ)": {"bonds_to_the_centre": [{"ligand": "Cp", "count": 2, "binds": "by 5 of its 5 possible donor atoms", "distances_Å": {"Hf–C": [2.431, 2.442, 2.445, 2.488, 2.489]}, "sum_of_those_bonds'_orders": 1.42, "ligand's_intrinsic_charge_e": -0.27}, {"ligand": "I", "count": 1, "distances_Å": {"Hf–I": 2.777}, "bond_order": 0.92, "relaxed_force_constant_N_per_m": 127, "ligand's_intrinsic_charge_e": -0.38}], "angles_degrees": {"Cp–Hf–Cp": [137], "Cp–Hf–I": [111]}, "centre's_charge_e": {"intrinsic": 0.92, "Bader": 1.79}, "centre's_intrinsic_spin_population": 0.91, "dipole_moment_D": 3.67, "highest_filled_level_eV": -4.55, "orbital_gap_eV": 2.98, "zero_point_energy_kJ_per_mol": 444.6, "entropy_at_298_K_J_per_mol_K": 462, "strongest_harmonic_infrared_bands_[cm⁻¹,km/mol]": [[798, 118], [818, 30], [830, 88], [894, 28], [1036, 46]], "atoms_Å": "Hf 0.000 0.000 0.000; C -1.802 0.708 -1.471; C -1.030 -0.228 -2.205; C 0.230 0.365 -2.452; C 0.246 1.637 -1.857; C -1.004 1.855 -1.231; H -2.827 0.579 -1.168; H -1.362 -1.190 -2.563; H 1.061 -0.101 -2.959; H 1.091 2.308 -1.834; H -1.313 2.754 -0.723; C -0.008 -1.645 1.867; C -0.025 -0.372 2.462; C -1.228 0.276 2.096; C -1.965 -0.625 1.288; C -1.199 -1.807 1.123; H 0.805 -2.352 1.923; H 0.772 0.058 3.048; H -1.550 1.252 2.423; H -2.950 -0.452 0.887; H -1.498 -2.693 0.584; I 2.773 -0.061 0.136"}}, {"species": "I", "name": "iodine atom", "formula": "I", "smiles": "[I]", "spin": "doublet", "⟨S²⟩_in_ωB97M-V": 0.753}], "run_times": ["search over shapes, conformers and spins, with the learned potential OrbMol-v2, 2 runs (22 to 23 atoms): 166 to 198 s each on 4 vCPUs (AMD EPYC).", "PBE0-D3(BJ) relaxations and vibrations, in the DFT code, 2 runs (22 to 23 atoms): 748 to 1,087 s each on 16 vCPUs (AMD EPYC).", "single points in four functionals, with PBE0's charges and bond orders, in the DFT code, 2 runs (22 to 23 atoms): 372 to 406 s each on 16 vCPUs (AMD EPYC).", "PBE0-D3(BJ) relaxations and vibrations, in the DFT code (1 atoms): 6 s on 4 vCPUs (AMD EPYC).", "single points in four functionals, with PBE0's charges and bond orders, in the DFT code (1 atoms): 7 s on 4 vCPUs (AMD EPYC).", "PBE0 single points without and with spin–orbit coupling, in the DFT code (23 atoms): 37 s on 16 vCPUs (AMD EPYC).", "CCSD(T) in a triple-zeta basis, and MP2 in a quadruple-zeta one, in the DFT code, 2 runs (22 to 23 atoms): 86 to 186 s each on one H200.", "PBE0 single points without and with spin–orbit coupling, in the DFT code (22 atoms): 248 s on 8 vCPUs (AMD EPYC).", "PBE0 single points without and with spin–orbit coupling, in the DFT code (1 atoms): 4 s on 4 vCPUs (AMD EPYC).", "CCSD(T) in a triple-zeta basis, and MP2 in a quadruple-zeta one, in the DFT code (1 atoms): 5 s on 4 vCPUs (AMD EPYC).", "PBE0-D3(BJ) single points of the two unrelaxed fragments, in the DFT code (22 atoms): 55 s on 8 vCPUs (AMD EPYC)."]}